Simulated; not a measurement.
{"formula": "Ba8Rh3Pt", "space_group": "R-3m", "property": "Bader charges", "method": {"name": "r²SCAN+rVV10, with Bader's analysis of the density", "program": "our DFT code", "known_error": "In our tests on over 100 crystals, our DFT code's and VASP's mean charges of an element differed by 0.01 e in the median, and by about 0.3 e at most, in perchlorates, where our DFT code's match a calculation with all the electrons."}, "notes": ["A Bader charge is not an oxidation state: in a salt it's usually smaller, and in an alloy it also counts how the atoms share the space.", "Our own script averages the atoms' charges, and gives any maximum of the density on a bond between two like atoms of a non-metal or metalloid to those atoms.", "Electrons between the atoms, as in an electride, count as an atom's unless the density has a maximum there.", "The values leave out spin–orbit coupling."], "structure": {"cell": {"a": 9.041, "c": 21.072}, "sites": [["Ba", "6c", 0, 0, 0.2427], ["Ba", "18h", 0.1635, 0.8365, 0.0913], ["Rh", "9d", 0.5, 0, 0.5], ["Pt", "3b", 0, 0, 0.5]], "relaxed_in": "r²SCAN+rVV10", "starting_structure": "a calculated one from the Alexandria database"}, "values": {"mean_charges_e": {"Ba": 0.86, "Rh": -1.73, "Pt": -1.66}, "mean_basin_volumes_Å3": {"Ba": 41.5, "Rh": 40.9, "Pt": 42.3}}, "ground_state": {"method": "r²SCAN+rVV10", "program": "our DFT code", "energy_above_hull_meV_per_atom": 24, "magnetic_order": "none"}, "run_times": {"this_property": ["Our DFT code, r²SCAN+rVV10 single point with Bader charges (12 atoms, 6×6×6 k-mesh): 19 s on 16 vCPUs (AMD EPYC)."]}}